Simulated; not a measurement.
{"formula": "CaPdGa", "space_group": "Pbcm", "property": "relaxed structure and formation energy", "method": {"name": "r²SCAN", "program": "dft", "known_error": "On alloys and other crystals with few anions or none in our tests, it missed measured formation enthalpies by 0.05 eV per atom and volumes by 1.5% on average. Its competing phases and elements may have used any of our builds. Put on one zero, their energies agreed within 0.13 meV per atom in nine of ten, but about one magnetic run in fifty ended in another state."}, "notes": ["A learned potential took the relaxation's first steps, and DFT finished it. No distortion of lower symmetry was looked for, except any that an order of spins or orbitals brings, so the crystal may be unstable against one.", "The hull is built from a list of measured and predicted phases of these elements, in the same method. Most of those were relaxed by a learned potential and then loosely by DFT, which in a few left the potential's cell as it was.", "In our tests the cohesive energies of 22 transition metals missed by 0.4 eV per atom on average, and a compound carries its elements' errors in proportion.", "The states at the Fermi level are averaged over about 0.1 eV.", "The formation energy is relative to fcc Ca, fcc Pd (ferromagnetic in r²SCAN, unlike the real metal; the moments lower that metal by about 10 meV per Pd atom) and α-Ga."], "values": {"formation_energy_eV_per_atom": -0.746, "energy_above_hull_meV_per_atom": 27, "cohesive_energy_eV_per_atom": 3.75, "band_gap_eV": 0.0, "states_at_fermi_level_per_eV_per_atom": 0.35, "unenhanced_sommerfeld_coefficient_mJ_per_K2_per_mol_of_atoms": 0.82, "density_g_per_cm3": 5.85, "volume_Å3_per_atom": 20.45, "magnetic_order": "none", "dimensions_of_bonding": 3, "is_polar": false, "nearest_neighbours_Å": {"Pd–Ga": 2.59, "Ca–Pd": 2.91}, "neighbours": {"Ca": "5 Pd at 2.91 to 3.20 Å, 6 Ga (2 at 3.20, 2 at 3.37 and 2 at 3.47 Å) and 4 Ca (2 at 3.58 and 2 at 3.66 Å)", "Pd": "4 Ga (2 at 2.59 and 2 at 2.63 Å), 5 Ca at 2.91 to 3.20 Å and 2 Pd at 3.18 Å", "Ga": "4 Pd (2 at 2.59 and 2 at 2.63 Å), 2 Ga at 2.79 Å and 6 Ca (2 at 3.20, 2 at 3.37 and 2 at 3.47 Å) [distorted icosahedron]"}, "lowest_mixture_of_other_formulas": [{"formula": "Ca4Pd4Ga3", "space_group": "C2/c", "share_of_atoms": 0.647, "formation_energy_eV_per_atom": -0.79, "structure_is_by_analogy": true}, {"formula": "Ca2PdGa3", "space_group": "Cm", "share_of_atoms": 0.235, "formation_energy_eV_per_atom": -0.694, "structure_is_from": "Alexandria"}, {"formula": "CaPd3Ga2", "space_group": "Imma", "share_of_atoms": 0.118, "formation_energy_eV_per_atom": -0.818, "structure_is_from": "our own calculations"}], "energy_above_that_mixture_meV_per_atom": 25}, "structure": {"cell": {"a": 5.586, "b": 7.878, "c": 5.577}, "sites": [["Ca", "4d", 0.1426, 0.0998, 0.25], ["Pd", "4d", 0.3679, 0.4734, 0.25], ["Ga", "4c", 0.6138, 0.25, 0]], "relaxed_in": "r²SCAN", "before_relaxation": {"source": "a calculated one from the Alexandria database", "space_group": "Pbcm", "cell": {"a": 5.597, "b": 7.964, "c": 5.639}, "sites": [["Ca", "4d", 0.1429, 0.1005, 0.25], ["Pd", "4d", 0.3651, 0.4731, 0.25], ["Ga", "4c", 0.6147, 0.25, 0]]}}, "notes_on_the_results": {"notes": ["The crystal lies 27 meV per atom above another structure of this formula, one built by analogy with a form of CaPtGa, in space group Pnma. That structure has a formation energy of −0.773 eV per atom and 20.0 Å³ per atom, and is listed with 12 atoms in its primitive cell. On its own mesh of k-points, that structure's gap is zero in r²SCAN.", "The relaxed crystal is itself among the listed phases, one built by analogy with a form of CaPdAl.", "No lower state came from starting with parallel spins."]}, "run_times": {"relaxation_and_ground_state": ["The learned potential PET-MAD, first guess at the structure, which DFT may not use (12 atoms): 16 s on 4 vCPUs (AMD EPYC).", "r²SCAN single point, 4 runs (12 atoms): from 17 s (150 k-points, light settings) to 36 s (150 k-points, spin-polarised, light settings) on 4 vCPUs (Intel Xeon), summing to 1.9 min.", "r²SCAN single point (12 atoms, 392 k-points): 17 s on 16 vCPUs (Intel Xeon).", "r²SCAN relaxation, 2 runs (12 atoms): 12 s (150 k-points, 7 steps) and 28 s (392 k-points, 4 steps) on 16 vCPUs (Intel Xeon).", "r²SCAN single point with band energies (12 atoms, 200 k-points, bands at 176 k-points): 19 s on 16 vCPUs (Intel Xeon).", "Together these used 29 vCPU-minutes."]}}